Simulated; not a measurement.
{"formula": "Nb3Te4", "space_group": "P6_3/m", "property": "shifts of the vibrations at Γ with pressure", "method": {"name": "harmonic modes at Γ, from force constants by displacements in r²SCAN+rVV10, in cells with 2% less and more volume, with the shape and atoms relaxed", "program": "The DFT code, with our own scripts for the modes and their slopes", "known_error": "In our only test on a metal, Sb, the slope was nearly twice the measured one, while in 14 insulators without moments, half of 62 measured slopes, all under 10 cm⁻¹ per GPa, were met within 0.4."}, "notes": ["A Grüneisen parameter is −d ln ν/d ln V, and a slope is that times the frequency over the bulk modulus, both at zero pressure and 0 K.", "In our tests, two codes' Grüneisen parameters differed by up to 0.15 for lines above 170 cm⁻¹, and mostly by up to 0.4 for those from 90 to 150, and none under 90 was compared. For a line near 90 cm⁻¹ that pressure softens fast, they were −5.9 and −4.4.", "The k-points can move a metal's low modes far: in our tests a denser mesh raised one by half in one metal, and made a large imaginary one real in another.", "The values leave out spin–orbit coupling."], "caution": "Some of these results are doubtful; see the notes after them.", "structure": {"cell": {"a": 10.734, "c": 3.649}, "sites": [["Nb", "6h", 0.4889, 0.1018, 0.25], ["Te", "2c", "1/3", "2/3", 0.25], ["Te", "6h", 0.337, 0.2723, 0.25]], "relaxed_in": "r²SCAN+rVV10", "starting_structure": "a measured one from the Crystallography Open Database"}, "values": {"highest_mode_slope_cm-1_per_GPa": 1.6, "highest_mode_gruneisen_parameter": 0.42, "least_gruneisen_parameter_of_modes_from_50_cm-1": 0.42, "modes": [{"frequency_cm-1": 53, "symmetry": "Bu", "allowed_in": "neither Raman nor infrared", "gruneisen_parameter": 0.8, "slope_cm-1_per_GPa": 0.6, "kinetic_energy_and_motion": "Te 65%, Nb 35%"}, {"frequency_cm-1": 80, "symmetry": "E2g", "allowed_in": "Raman", "gruneisen_parameter": 1.8, "slope_cm-1_per_GPa": 2.2, "kinetic_energy_and_motion": "Te 88%"}, {"frequency_cm-1": 82, "symmetry": "E2u", "allowed_in": "neither Raman nor infrared", "gruneisen_parameter": 1.8, "slope_cm-1_per_GPa": 2.3, "kinetic_energy_and_motion": "Te 69%, Nb 31%"}, {"frequency_cm-1": 83, "symmetry": "E1u", "allowed_in": "infrared", "gruneisen_parameter": 2.1, "slope_cm-1_per_GPa": 2.7, "kinetic_energy_and_motion": "Te 62%, Nb 38%"}, {"frequency_cm-1": 85, "symmetry": "E1g", "allowed_in": "Raman", "gruneisen_parameter": 1.1, "slope_cm-1_per_GPa": 1.5, "kinetic_energy_and_motion": "Te 83%, Nb 17%"}, {"frequency_cm-1": 92, "symmetry": "Ag", "allowed_in": "Raman", "gruneisen_parameter": 1.7, "slope_cm-1_per_GPa": 2.4, "kinetic_energy_and_motion": "Te 90%"}, {"frequency_cm-1": 98, "symmetry": "Bg", "allowed_in": "neither Raman nor infrared", "gruneisen_parameter": 1.0, "slope_cm-1_per_GPa": 1.5, "kinetic_energy_and_motion": "Te 78%, Nb 22%"}, {"frequency_cm-1": 108, "symmetry": "E2g", "allowed_in": "Raman", "gruneisen_parameter": 0.9, "slope_cm-1_per_GPa": 1.6, "kinetic_energy_and_motion": "Te 70%, Nb 30%"}, {"frequency_cm-1": 125, "symmetry": "Bu", "allowed_in": "neither Raman nor infrared", "gruneisen_parameter": 2.4, "slope_cm-1_per_GPa": 4.6, "kinetic_energy_and_motion": "Te 79%, Nb 21%"}, {"frequency_cm-1": 129, "symmetry": "Bg", "allowed_in": "neither Raman nor infrared", "gruneisen_parameter": 1.7, "slope_cm-1_per_GPa": 3.4, "kinetic_energy_and_motion": "Te 97%"}, {"frequency_cm-1": 130, "symmetry": "Ag", "allowed_in": "Raman", "gruneisen_parameter": 0.5, "slope_cm-1_per_GPa": 0.9, "kinetic_energy_and_motion": "Te 82%, Nb 18%"}, {"frequency_cm-1": 139, "symmetry": "Au", "allowed_in": "infrared", "gruneisen_parameter": 1.5, "slope_cm-1_per_GPa": 3.2, "kinetic_energy_and_motion": "Te 98%"}, {"frequency_cm-1": 140, "symmetry": "E1u", "allowed_in": "infrared", "gruneisen_parameter": 0.8, "slope_cm-1_per_GPa": 1.9, "kinetic_energy_and_motion": "Te 87%"}, {"frequency_cm-1": 153, "symmetry": "E2g", "allowed_in": "Raman", "gruneisen_parameter": 1.5, "slope_cm-1_per_GPa": 3.5, "kinetic_energy_and_motion": "Te 96%"}, {"frequency_cm-1": 160, "symmetry": "Bu", "allowed_in": "neither Raman nor infrared", "gruneisen_parameter": 0.8, "slope_cm-1_per_GPa": 1.9, "kinetic_energy_and_motion": "Nb 78%, Te 22%"}, {"frequency_cm-1": 179, "symmetry": "E2u", "allowed_in": "neither Raman nor infrared", "gruneisen_parameter": 0.92, "slope_cm-1_per_GPa": 2.6, "kinetic_energy_and_motion": "Nb 69%, Te 31%; stretches Nb–Te"}, {"frequency_cm-1": 179, "symmetry": "E1u", "allowed_in": "infrared", "gruneisen_parameter": 1.3, "slope_cm-1_per_GPa": 3.6, "kinetic_energy_and_motion": "Te 51%, Nb 49%; stretches Nb–Te"}, {"frequency_cm-1": 182, "symmetry": "Au", "allowed_in": "infrared", "gruneisen_parameter": 1.46, "slope_cm-1_per_GPa": 4.1, "kinetic_energy_and_motion": "Nb 63%, Te 37%; stretches Nb–Te"}, {"frequency_cm-1": 190, "symmetry": "Bg", "allowed_in": "neither Raman nor infrared", "gruneisen_parameter": 1.77, "slope_cm-1_per_GPa": 5.2, "kinetic_energy_and_motion": "Nb 75%, Te 25%; stretches Nb–Te"}, {"frequency_cm-1": 192, "symmetry": "E1g", "allowed_in": "Raman", "gruneisen_parameter": 1.29, "slope_cm-1_per_GPa": 3.8, "kinetic_energy_and_motion": "Nb 83%, Te 17%; stretches Nb–Te"}, {"frequency_cm-1": 211, "symmetry": "E2g", "allowed_in": "Raman", "gruneisen_parameter": 1.03, "slope_cm-1_per_GPa": 3.4, "kinetic_energy_and_motion": "Nb 69%, Te 31%; stretches Nb–Te"}, {"frequency_cm-1": 227, "symmetry": "Ag", "allowed_in": "Raman", "gruneisen_parameter": 0.66, "slope_cm-1_per_GPa": 2.3, "kinetic_energy_and_motion": "Nb 92%; stretches Nb–Te"}, {"frequency_cm-1": 234, "symmetry": "Ag", "allowed_in": "Raman", "gruneisen_parameter": 0.72, "slope_cm-1_per_GPa": 2.6, "kinetic_energy_and_motion": "Nb 80%, Te 20%; stretches Nb–Te"}, {"frequency_cm-1": 238, "symmetry": "E2g", "allowed_in": "Raman", "gruneisen_parameter": 1.04, "slope_cm-1_per_GPa": 3.9, "kinetic_energy_and_motion": "Nb 85%; stretches Nb–Te"}, {"frequency_cm-1": 239, "symmetry": "E1u", "allowed_in": "infrared", "gruneisen_parameter": 0.46, "slope_cm-1_per_GPa": 1.7, "kinetic_energy_and_motion": "Nb 64%, Te 36%; stretches Nb–Te"}, {"frequency_cm-1": 246, "symmetry": "Bu", "allowed_in": "neither Raman nor infrared", "gruneisen_parameter": 0.42, "slope_cm-1_per_GPa": 1.6, "kinetic_energy_and_motion": "Nb 65%, Te 35%; stretches Nb–Te"}], "bulk_modulus_GPa": 64, "percent_change_of_axes_for_1_percent_of_volume": {"a": 0.42, "c": 0.17}}, "measured": ["Measured: bulk modulus 70 GPa (synchrotron powder X-ray diffraction in a diamond anvil cell)."], "ground_state": {"method": "r²SCAN+rVV10", "program": "dft", "energy_above_hull_meV_per_atom": 0, "magnetic_order": "none"}, "notes_on_the_results": {"notes": ["If it's really a metal, free electrons largely hide the infrared lines.", "A separate calculation of its harmonic spectrum, by frozen waves, found no imaginary mode at its own wavevectors.", "The remaining notes are on the crystal's structure and ground state.", "Learned potentials relaxed some other structures of this formula and put them higher, and DFT didn't calculate them, so one may still be lower."]}, "run_times": {"this_property": ["r²SCAN+rVV10 relaxation in a fixed cell, 5 runs (14 atoms, 350 k-points): from 16 s (1 step) to 32 s (4 steps) on 16 vCPUs (AMD EPYC), summing to 2.1 min.", "r²SCAN+rVV10 finite-difference Γ-point phonons with their ground state, 3 runs (14 atoms, 350 k-points): 7.0 to 10 min each on 16 vCPUs (AMD EPYC), summing to 27 min.", "Together these used 7.8 vCPU-hours."]}}